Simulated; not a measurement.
{"formula": "CuAlTeSe", "space_group": "I2_12_12_1", "property": "electronic permittivity and Born charges", "method": {"name": "HSE06 perturbation theory, with the ions held, on the structure from r²SCAN", "program": "dft", "known_error": "In our tests of HSE06 on 19 crystals without moments, the electronic permittivity was typically 2% from the measured one, and at worst 35% too low."}, "notes": ["Those differ slightly, which adds to the error of any difference between the runs, and can by itself fail a check.", "The indices and the reflectance, at normal incidence, hold well below the gap and above the vibrations, and the polarisability is by Clausius and Mossotti's relation. A single permittivity is a mean over directions, and the single index and the reflectance follow from the mean electronic permittivity. The principal indices are listed lowest first, and the birefringence is their spread.", "Tensors have x along a and y in the plane of a and b, and a Born tensor is that of the atom at its site's listed position, with a row for each direction of the field.", "The structure's stability wasn't tested in HSE06.", "The values leave out spin–orbit coupling.", "The remaining notes are on the crystal's structure and ground state.", "r²SCAN puts Cu's and Ag's filled d levels too high, so such a compound's gap is typically 0.6 to 1.1 eV too narrow, and can close.", "With spin–orbit coupling a gap in r²SCAN is usually too narrow, so it needn't be nearer the real one than the gap without."], "caution": "Some of these results are doubtful; see the notes after them.", "values": {"electronic_permittivity": 7.11, "refractive_index": 2.67, "principal_refractive_indices": [2.66, 2.667, 2.674], "birefringence": 0.013, "reflectance_below_the_gap": 0.207, "electronic_polarisability_Å3_per_formula_unit": 15.7, "electronic_permittivity_tensor": [[7.08, 0, 0], [0, 7.15, 0], [0, 0, 7.11]], "born_charges_e": [{"site": "Cu", "mean": 0.88, "tensor": [[0.9, 0.1, 0], [0.16, 0.9, 0], [0, 0, 0.83]]}, {"site": "Al", "mean": 2.5, "tensor": [[2.4, -0.14, 0], [0.19, 2.47, 0], [0, 0, 2.62]]}, {"site": "Te", "mean": -1.47, "tensor": [[-1.48, 0, -0.54], [0, -1.28, 0], [-0.46, 0, -1.65]]}, {"site": "Se", "mean": -1.9, "tensor": [[-1.82, 0, 0], [0, -2.09, -0.54], [0, -0.52, -1.8]]}]}, "structure": {"cell": {"a": 5.835, "b": 5.831, "c": 11.495}, "sites": [["Cu", "4c", 0, 0.25, 0.1362], ["Al", "4c", 0, 0.25, 0.6341], ["Te", "4b", 0.25, 0.0091, 0], ["Se", "4a", 0.7447, 0, 0.25]], "relaxed_in": "r²SCAN", "starting_structure": "a calculated one from the Open Quantum Materials Database"}, "ground_state": {"method": "r²SCAN", "program": "dft", "energy_above_hull_meV_per_atom": 26, "magnetic_order": "none"}, "notes_on_the_results": {"notes": ["The field's k-mesh was a little too coarse. So HSE06's response is corrected by two thirds of the change that r²SCAN shows from that mesh to a converged one, since HSE06's electronic permittivity changed by about that share in our tests. Uncorrected, the mean electronic permittivity is 7.02.", "Where the gap without exact exchange is narrow or closed, as it is here, HSE06's electronic permittivity can be far off."]}, "run_times": {"this_property": ["HSE06 single point (8 atoms, 48 k-points): 21 s on 16 vCPUs (AMD EPYC).", "HSE06 DFPT permittivity and Born charges with their ground state (8 atoms, 48 k-points): 15 min on 16 vCPUs (AMD EPYC).", "HSE06 DFPT permittivity and Born charges with their ground state (8 atoms, 147 k-points): 37 min on 32 vCPUs (AMD EPYC).", "r²SCAN DFPT permittivity and Born charges with their ground state (8 atoms, 48 k-points): 4.4 min on 4 vCPUs (AMD EPYC).", "r²SCAN DFPT permittivity and Born charges with their ground state (8 atoms, 147 k-points): 4.4 min on 16 vCPUs (AMD EPYC).", "r²SCAN DFPT permittivity and Born charges with their ground state (8 atoms, 128 k-points, further k-points of its own for the field's response): 54 s on 16 vCPUs (AMD EPYC).", "Together these used 26 vCPU-hours."]}}